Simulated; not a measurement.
{"material": "Ruddlesden–Popper Sr₂TiO₄ with 1 Hf for Ti in 4 formula units, stress-free", "wanted": "its permittivity, soft modes and gap, as a capacitor's dielectric", "series": ["Ruddlesden–Popper Sr₂TiO₄ with 1 M for Ti in 4 formula units, stress-free: M changes", "Ruddlesden–Popper Sr₂TiO₄ with n times 1 Hf for Ti, in the lowest arrangement found, stress-free: the share changes"], "method": "Plane-wave PAW DFT in VASP 6.6.1 (a patched build, r10), at 0 K and without spin, in a neutral periodic cell, Sr₈Ti₃HfO₁₆. It has a cutoff of 600 eV, mostly the GW potentials, a correction for Pulay stress, and 8 k-points, moved a quarter of a step off Γ. The learned potential PET-MAD searched for distortions from 34 shaken starts, and PBEsol relaxed its lowest minimum. Each functional relaxed the atoms and the lattice itself, and went on downhill wherever a vibration at Γ was unstable, alone or with a strain, whose stiffness was taken from the learned potential. So only distortions with this cell's period were tried. Force constants are by central differences: along all 81 directions in PBEsol, and along the soft and polar ones (20 in r²SCAN+rVV10 and 23 in the LDA) in the others, with PBEsol's between the rest. Optical permittivities and Born charges are by perturbation theory, which VASP doesn't have for meta-GGAs. So each permittivity that is labelled r²SCAN+rVV10 has that functional's structure and forces, but PBEsol's optical part and Born charges on that structure. For fields of 1 MV/cm, the atoms are relaxed at fixed strain under the field's forces on their zero-field Born charges, with the symmetry that the field leaves. Gaps are on a finer mesh through Γ. A hybrid's is for the r²SCAN+rVV10 structure, as PBEsol's gap there plus the hybrid's change from it on a coarse mesh. The dielectric-dependent hybrid is PBE0 with its share of exact exchange set to 1 over PBEsol's mean optical permittivity there.", "definitions": "Permittivities are relative and at fixed strain, for one domain with classical ions at 0 K, and have no part from moving walls, hopping defects or carriers. a, b and c are the conventional axes of the ideal Ruddlesden–Popper structure, as this cell deforms them. Where it shears them, values along a, b and c are along the three perpendicular directions that lie nearest to them. A mean is a third of the trace. A numerical range is for every force constant being 0.1 eV/Å² stiffer or softer, and a permittivity is given as over a value where a direction that carries a dipole is too flat to resolve. The permittivity between two fields is the change in electric displacement over the change in field, each applied to the relaxed cell. An axis's soft mode is the lowest transverse vibration that gives at least a tenth of the ions' permittivity along it, or else the one that gives most. Where several give about a tenth, a slight change in the forces can change which that is. A negative frequency is an imaginary one. A polar distortion is one that allows a polarisation which the ions on their ideal sites wouldn't, and may be only a dopant's off-centring. Shifts are from the nearest ideal sites, less the anions' mean shift. Their polarisation has no part from the electrons, and includes that of the atoms that move around a dopant or vacancy, which isn't ferroelectricity. Space groups hold within 0.012 Å, and coordinations are Hoppe's effective ones. A cell's framework is the bonds of the cations on Ti's sites, up to 1.3 times each one's mean length. The cell counts as its phase while it keeps most of the ideal framework's bonds, gains few others, and keeps roughly its shape, so it may be tilted, distorted, or rebuilt around a dopant.", "known_errors": ["Against measurements, where the first method is judged by marks that were set beforehand. In these checks alone, a cell with any polar distortion counts as having a 1/ε of 0, since none of the measured crystals is ferroelectric.", "1/ε of titanates and KTaO₃ at room temperature, in r²SCAN+rVV10, PBEsol and the LDA: 5 values are off by a mean 46%, 61% and 32%, or with signs −43%, −61% and −12% (mark 20%). That misses. Scored again afterwards, with each polar cell's own permittivity: 5 values are off by a mean 36%, 42% and 32%, or with signs −33%, −41% and −12%.", "1/ε of rutile, titanates and BaZrO₃ under 50 K, in r²SCAN+rVV10, PBEsol and the LDA: 6 values are off by a mean 32%, 49% and 31%, or with signs −27%, −49% and −2.7% (mark 20%). That misses.", "1/ε between undoped oxides or their axes, in r²SCAN+rVV10, PBEsol and the LDA: 20 changes are off by 23%, 24% and 26% of their mean size (mark 50%); the sign is right in 20, 20 and 20 of 20 (mark 80%). That passes. Scored again afterwards, with each polar cell's own permittivity: 20 changes are off by 24%, 26% and 26% of their mean size; the sign is right in 20, 19 and 20 of 20.", "1/ε with doping or alloying, in rutile, perovskites and MgO, where Al in rutile has only a sign, in r²SCAN+rVV10, PBEsol and the LDA: 7 changes are off by 132%, 122% and 136% of their mean size (mark 50%); the sign is right in 8, 5 and 7 of 10 (mark 80%). That misses. Scored again afterwards, with each polar cell's own permittivity: 7 changes are off by 62%, 72% and 63% of their mean size; the sign is right in 8, 6 and 7 of 10.", "Whether a crystal, alloy or strained film is ferroelectric when cold, in r²SCAN+rVV10, PBEsol and the LDA: it's right in 17, 15 and 17 of 19 (mark 80%). That passes.", "SrTiO₃'s permittivity between ±1 MV/cm at room temperature, from a fit that is probably extrapolated, and which of two directions in rutile a field lowers more, in r²SCAN+rVV10, PBEsol and the LDA: 1 value is off by 39%, 54% and 17%, or with signs 39%, 54% and 17% (mark 30%); the sign is right in 1, 1 and 1 of 1 (mark 100%). That misses.", "Undoped oxides' soft modes at room temperature, in r²SCAN+rVV10, PBEsol and the LDA: 11 values are off by a mean 17%, 27% and 15%, or with signs −14%, −27% and −9% (mark 15%). That misses.", "Undoped oxides' lattice constants at room temperature, in r²SCAN+rVV10, PBEsol and the LDA: 12 values are off by a mean 0.2%, 0.3% and 1.2%, or with signs −0.2%, −0.3% and −1.2% (mark 0.5%). That passes.", "Undoped oxides' optical permittivity, which for the first method is PBEsol's on its structure, in r²SCAN+rVV10, PBEsol and the LDA: 7 values are off by a mean 15%, 16% and 15%, or with signs 15%, 16% and 15% (mark 10%). That misses.", "Undoped oxides' gaps, mostly optical ones, in HSE06, the dielectric-dependent hybrid, r²SCAN+rVV10, PBEsol and the LDA: 18 values are off by a mean 8%, 6%, 29%, 42% and 40%, or with signs −2.6%, 3.0%, −29%, −42% and −40% (mark 10%); 11 changes are off by 38%, 20%, 38%, 48% and 43% of their mean size (mark 50%); the sign is right in 10, 11, 10, 9 and 10 of 11 (mark 80%). That passes.", "A ferroelectric cell's permittivity is that of one frozen domain. So a dopant or strain that makes it more polar can lower it here, and yet raise it at room temperature, by bringing the Curie point nearer. No such permittivity has a check against measurements.", "A finer k-mesh moved a soft mode's force constant by up to 0.1 eV/Å² in rutile, anatase and SrTiO₃, which is about 3% of a permittivity of 100, and 30% of one of 1,000. Equivalent axes can differ by as much. Four cases were repeated whole on finer meshes, which moved their gaps by under 1%.", "In the first 63 repeats in Quantum ESPRESSO, with other potentials, PBEsol's 1/ε differed by a median 3%. Soft crystals differed more: KTaO₃'s permittivity was about 330 here and 2,500 there, and BaO's 109 and 75.", "A doped cell is one arrangement, and not an average over them. So the arrangement, and the cell's shape, can decide the sign of a change, and of a trend with the share.", "The learned potential slightly favours polar forms. Of the first 135 cells that were searched again from another seed, two ended lower, by 1 and 4 meV per formula unit. "], "static_permittivity_along_a_b_c": {"r²SCAN+rVV10": [82.5, 82.5, 18.3], "PBEsol": [123, 123, 19.3], "LDA": [78.7, 78.7, 18.0]}, "mean_static_permittivity": {"r²SCAN+rVV10": 61.1, "PBEsol": 88.2, "LDA": 58.5}, "optical_permittivity_along_a_b_c": {"PBEsol on the r²SCAN+rVV10 structure": [4.84, 4.84, 4.65], "PBEsol": [4.83, 4.83, 4.66], "LDA": [4.85, 4.85, 4.68]}, "along b (the most polarisable axis in PBEsol)": {"static_permittivity's_numerical_range": {"r²SCAN+rVV10": [77.4, 88.6], "PBEsol": [110, 140], "LDA": [73.6, 84.7]}, "permittivity_between_fields_of_±1_MV_per_cm": {"r²SCAN+rVV10": 70.3, "PBEsol": 87.3, "LDA": 70.6}, "polarisation_gained_in_each_field_uC_per_cm2": {"r²SCAN+rVV10": [6.14, 6.14], "PBEsol": [7.64, 7.64], "LDA": [6.16, 6.16]}, "energy_stored_in_each_field_J_per_cm3": {"r²SCAN+rVV10": [2.84, 2.84], "PBEsol": [3.3, 3.3], "LDA": [2.94, 2.94]}}, "soft_mode_along_a_b_c_per_cm": {"r²SCAN+rVV10": [116, 116, 214], "PBEsol": [60, 60, 206], "LDA": [111, 111, 216]}, "its_share_of_the_ions'_permittivity": {"r²SCAN+rVV10": [0.65, 0.65, 0.14], "PBEsol": [0.24, 0.24, 0.18], "LDA": [0.61, 0.61, 0.13]}, "the_cell's_lowest_and_highest_optical_vibration_per_cm": {"PBEsol": [45, 852]}, "gap_eV": {"r²SCAN+rVV10": 2.43, "PBEsol": 2.01, "LDA": 2.01, "HSE06": 3.55, "dielectric-dependent hybrid": 3.91}, "dielectric-dependent_hybrid's_share_of_exact_exchange": 0.209, "space_group": {"r²SCAN+rVV10": "P4/m", "PBEsol": "P4/m", "LDA": "P4/m"}, "a_b_c_A": {"r²SCAN+rVV10": [3.914, 3.914, 12.67], "PBEsol": [3.909, 3.909, 12.632], "LDA": [3.868, 3.868, 12.53]}, "angles_deg": {"r²SCAN+rVV10": [90.0, 90.0, 90.0], "PBEsol": [90.0, 90.0, 90.0], "LDA": [90.0, 90.0, 90.0]}, "volume_per_formula_unit_A3": {"r²SCAN+rVV10": 97.06, "PBEsol": 96.49, "LDA": 93.74}, "mean_polar_shift_of_Ti_along_a_b_c_A": {"r²SCAN+rVV10": [0.0, 0.0, 0.0], "PBEsol": [0.0, 0.0, 0.0], "LDA": [0.0, 0.0, 0.0]}, "mean_angle_at_the_anions_that_join_octahedra_deg": {"r²SCAN+rVV10": 172.6, "PBEsol": 171.5, "LDA": 170.8}, "what_explains_them_in_r²SCAN+rVV10": {"by_element": {"Sr": {"mean_bond_A": 2.668, "shortest_bond_A": 2.441, "coordination": 8.3, "largest_shift_A": 0.11, "mean_PBEsol_born_charge_along_a_b_c_e": [2.37, 2.37, 2.73]}, "Hf": {"mean_bond_A": 2.048, "shortest_bond_A": 2.028, "coordination": 6.0, "largest_shift_A": 0.0, "mean_PBEsol_born_charge_along_a_b_c_e": [6.33, 6.33, 4.93]}, "Ti": {"mean_bond_A": 1.957, "shortest_bond_A": 1.919, "coordination": 6.0, "largest_shift_A": 0.0, "mean_PBEsol_born_charge_along_a_b_c_e": [6.74, 6.74, 5.16]}, "O": {"largest_shift_A": 0.26, "mean_PBEsol_born_charge_along_a_b_c_e": [-2.84, -2.84, -2.64]}}, "framework's_bonds": {"ideal": 24, "lost": 0, "new": 0}, "valence_edge": {"over_the_mean_potential_at_the_oxygen_cores_eV": 121.76, "elements'_shares": {"O": 0.97}}, "conduction_edge": {"over_the_mean_potential_at_the_oxygen_cores_eV": 124.18, "elements'_shares": {"Ti": 0.95}}}, "changes": {"from": "Ruddlesden–Popper Sr₂TiO₄, stress-free", "1000 over the mean static permittivity": {"r²SCAN+rVV10": -2.4, "PBEsol": -4.1, "LDA": -2.4, "methods_agree_on_the_sign": "yes"}, "the permittivity between fields of ±1 MV/cm along the most polarisable axis": {"r²SCAN+rVV10": 2.9, "PBEsol": 5.2, "LDA": 4.8, "methods_agree_on_the_sign": "yes"}, "the gap, in eV": {"r²SCAN+rVV10": 0.0, "PBEsol": 0.01, "LDA": 0.02, "HSE06": 0.0, "dielectric-dependent hybrid": 0.09, "methods_agree_on_the_sign": "too close to tell"}}, "r²SCAN+rVV10_structure": {"cell_A": [[3.914, 3.914, 0.0], [3.914, -3.914, 0.0], [0.0, 0.0, -12.67]], "fractional_positions": {"Sr": "0.0000 0.5000 0.1418; 0.0000 0.5000 0.8582; 0.5000 0.0000 0.1438; 0.5000 0.0000 0.8562; 0.0000 0.0000 0.6508; 0.0000 0.0000 0.3492; 0.5000 0.5000 0.6508; 0.5000 0.5000 0.3492", "Hf": "0.0000 0.5000 0.5000", "Ti": "0.5000 0.0000 0.5000; 0.0000 0.0000 0.0000; 0.5000 0.5000 0.0000", "O": "0.0000 0.5000 0.6655; 0.0000 0.5000 0.3345; 0.2248 0.2107 0.5000; 0.0000 0.0000 0.1557; 0.0000 0.0000 0.8443; 0.5000 0.0000 0.6595; 0.5000 0.0000 0.3405; 0.2503 0.2498 0.0000; 0.2893 0.7248 0.5000; 0.2502 0.7503 0.0000; 0.7107 0.2752 0.5000; 0.7752 0.7893 0.5000; 0.5000 0.5000 0.1557; 0.5000 0.5000 0.8443; 0.7497 0.7502 0.0000; 0.7498 0.2497 0.0000"}}, "run_times": ["a search with the learned potential PET-MAD (28 atoms): 80 s on 16 vCPUs (AMD EPYC).", "PBEsol relaxation in VASP, 2 runs (28 atoms): 180 to 303 s each on 16 vCPUs (AMD EPYC, Intel Xeon).", "PBEsol forces on displaced atoms in VASP, 2 runs (28 atoms): 1,374 to 1,479 s each on 16 vCPUs (AMD EPYC).", "r²SCAN+rVV10 relaxation in VASP (28 atoms): 1,879 s on 16 vCPUs (AMD EPYC).", "PBEsol permittivity and Born charges by perturbation theory in VASP, 2 runs (28 atoms): 1,022 to 1,336 s each on 16 vCPUs (AMD EPYC, Intel Xeon).", "r²SCAN+rVV10 forces on displaced atoms in VASP, 3 runs (28 atoms): 635 to 1,538 s each on 16 vCPUs (AMD EPYC, Intel Xeon).", "r²SCAN+rVV10 relaxation under constant forces in VASP (28 atoms): 1,010 s on 16 vCPUs (Intel Xeon).", "r²SCAN+rVV10 levels on a fine mesh in VASP (28 atoms): 465 s on 16 vCPUs (AMD EPYC).", "PBEsol relaxation under constant forces in VASP (28 atoms): 458 s on 16 vCPUs (AMD EPYC).", "PBEsol levels on a fine mesh in VASP, 2 runs (28 atoms): 367 s each on 16 vCPUs (AMD EPYC).", "LDA relaxation in VASP (28 atoms): 827 s on 16 vCPUs (Intel Xeon).", "LDA forces on displaced atoms in VASP, 2 runs (28 atoms): 223 to 1,105 s each on 16 vCPUs (AMD EPYC).", "LDA permittivity and Born charges by perturbation theory in VASP (28 atoms): 1,081 s on 16 vCPUs (AMD EPYC).", "LDA relaxation under constant forces in VASP (28 atoms): 387 s on 16 vCPUs (AMD EPYC).", "LDA levels on a fine mesh in VASP (28 atoms): 296 s on 16 vCPUs (AMD EPYC).", "HSE06 single point in VASP (28 atoms): 1,636 s on 32 vCPUs (AMD EPYC).", "dielectric-dependent hybrid single point in VASP (28 atoms): 1,288 s on 32 vCPUs (AMD EPYC)."]}